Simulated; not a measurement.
{"title": "First ligand exchange, on hydroxylated monoclinic HfO₂(-111), with 2.3 terminal OH, 2.3 bridging OH and 2.3 H₂O per nm²: SiMe₃(NMe₂) binds at O–H and loses NMe₂ as HNMe₂", "sort": "first ligand exchange", "process": "Steps of this sort occur in an inhibitor's adsorption for area-selective deposition. These molecules and this surface are one of many combinations that were calculated for comparison, and need not be a working process.", "equation": "O–H* + SiMe₃(NMe₂) → O–SiMe₃* + HNMe₂", "notation": "A star marks what is bound to the surface. Me is methyl and NMe₂ is dimethylamido.", "surface": "hydroxylated monoclinic HfO₂(-111), with 2.3 terminal OH, 2.3 bridging OH and 2.3 H₂O per nm²", "molecules": ["SiMe₃(NMe₂), (dimethylamino)trimethylsilane (DMATMS)", "HNMe₂, dimethylamine"], "series": [{"series": "on several surfaces: SiMe₃(NMe₂) binds at X–H and loses NMe₂ as HNMe₂", "what_changes": "the surface", "here": "hydroxylated monoclinic HfO₂(-111), with 2.3 terminal OH, 2.3 bridging OH and 2.3 H₂O per nm²"}, {"series": "on hydroxylated monoclinic HfO₂(-111), with 2.3 terminal OH, 2.3 bridging OH and 2.3 H₂O per nm²: a precursor of Si binds at O–H and loses NMe₂ as HNMe₂", "what_changes": "the rest of the precursor", "here": "SiMe₃(NMe₂)"}], "method": {"slab": "The slab was cut from the bulk crystal, with 3 trilayers, of which the lowest is held. Water was partly split on it, at places that were sought with the learned potential PET-MAD and ranked in r²SCAN+rVV10. Its back has the same ending, which is held too. The cell has r²SCAN+rVV10's own lattice constants. For this record DFT relaxed all but the 54 held atoms of the slab's 144 (Hf₃₆H₂₄O₈₄), in a periodic cell of 11.87 by 12.09 Å at 114° (1.31 nm²) that is 30 Å high. Any DFT that went into making the slab beforehand, as for its lattice constants, was done in our DFT code, another plane-wave PAW code.", "dft": "Plane-wave PAW DFT in VASP 6.6.1, with a cutoff of 500 eV, the Γ point alone, Gaussian smearing of 0.01 eV and a dipole correction. Each gas is one molecule in a box, at the same cutoff. The PAW datasets are VASP's C_GW_new, H_GW, Hf_sv_GW, N_GW_new, O_GW_new and Si, whose projectors are applied in real space on slabs. Structures were converged on r²SCAN+rVV10's own forces, to 0.03 eV/Å unless a doubt says otherwise, by our optimiser, in which a learned potential only chooses the next point. Each energy is then a single point from a fresh start, with its total moment held at a whole number. Where a closed shell on a slab had orbitals that polarise easily, or a narrow gap, a start with opposed moments was tried too, and a triplet if that won, if the gap was narrow or, in r²SCAN+rVV10, if one atom had filled and empty levels close together. A molecule with a small gap was tried at other total moments. Other methods began from r²SCAN+rVV10's moments, and on a slab kept an open shell's total. The lowest state is given, and that search can miss a lower one. The values in HSE06-D3(BJ), rev-vdW-DF2 and RPBE are such single points on r²SCAN+rVV10's structures, and not those methods' own minima or saddles. RPBE has no dispersion term, so can put a state that dispersion binds, as it does a large adsorbed molecule, far too high. Short launches in RPBE start each run, seed its spins, and print the charges of r²SCAN+rVV10's orbitals, which they then hold still. Their energies and forces, of which VASP can warn, aren't used.", "search": "Paths were searched with the potential PET-MAD (PET-MAD-S 1.6, learned from r²SCAN without spin), with D3(BJ) added. From 10 choices of reacting atoms it relaxed 224 poses with the bonds half made, tried to climb from 32 of them to saddles, and drove the bonds from 20 other starts, and found 14 paths, repeats included. The choices were of these sorts: at an OH₂ bonded to one Hf, with that group's own hydrogen; at an OH bonded to one Hf, with that group's own hydrogen; at an OH bonded to two Hf, with that group's own hydrogen; at an OH₂ bonded to one Hf, with the proton of a neighbour, an OH bonded to one Hf; at an OH bonded to two Hf, with the proton of a neighbour, an OH bonded to one Hf; at an OH₂ bonded to one Hf, with the proton of a neighbour, an OH bonded to two Hf; at an OH bonded to one Hf, with the proton of a neighbour, an OH₂ bonded to one Hf; at an OH bonded to one Hf, with the proton of a neighbour, an OH bonded to two Hf. A second learned potential made 167 further searches for saddles and relaxed 200 poses of the adsorbed gas. 4 of the lowest paths were then tried in DFT. The record gives one that runs downhill from the gas if there is one, and otherwise the lowest, preferring those without side reactions. Each saddle has a negative curvature in DFT, and was followed down on both sides. A lower path, or another reaction altogether, may exist. Any barrier between the gas and the path's start wasn't searched for in DFT.", "zero_point_terms": "They are harmonic, from the vibrations of 11 atoms at and around the reacting bonds, with all the others held. Each is for r²SCAN+rVV10's own states, and needn't suit a method whose value is between others. None is given for a value whose free molecule isn't wholly among those atoms. DFT's are from central differences of 0.03 Å, which soften the turning of an X–H, so that a free H₂'s or HF's reads up to about 200i cm⁻¹. "}, "known_errors": ["This sort of step missed our check against measurements. Against 4 measured apparent activation energies, of silanes with silica's OH and of water with Al–CH₃, with zero-point terms added, r²SCAN+rVV10 was off by 0.27 eV on average (31% of their mean size), and too low in 2. On the same structures the error was 0.26 eV (30%) in HSE06-D3(BJ), 0.28 eV (33%) in rev-vdW-DF2, 0.48 eV (56%) in RPBE. Of 5 differences over 0.3 eV between those cases, r²SCAN+rVV10 had the right sign in 3, and was off by 0.45 eV (55%) on average. One reference was measured in supercritical CO₂, and one is our slope through two measured rates. No barrier of a metal precursor, or on a nitride, was checked. As a rough test of energies, one molecule's ligand exchanges in r²SCAN+rVV10 released this share of a whole cycle's measured heat, which includes the film's condensation: 72% for Al₂O₃. These checks, and any counts of repeated searches, are from calculations in our DFT code, another code. On our DFT code's structures for 81 cases, VASP's barriers and energies differed from that code's by a mean 0.016 eV in r²SCAN+rVV10 (1.4% of their mean size), by 0.009 eV or less in HSE06-D3(BJ) and RPBE (under 1%), and by 0.031 eV in rev-vdW-DF2 (3%). In the 38 quickest of 64 cases that were repeated whole, r²SCAN+rVV10's values differed by a median 0.013 eV (1%). But three of those searches ended with another path or site, and had values up to fourfold, or 1.5 eV, apart.", "In 97 random steps of this kind, searched with one potential, a second search with twice the tries found a path more than 0.1 eV lower, or one with no barrier, in 16, where barriers averaged 0.9 eV. Three slower ones hadn't ended, and neither search can find a mechanism that wasn't among its routes.", "In our DFT code, a finer k-mesh moved barriers and reaction energies by under 0.01 eV on average (under 1%), and by 0.17 eV at most.", "Energies are electronic ones, extrapolated to no smearing, with no zero-point, thermal or entropy terms and no spin–orbit coupling. They hold for this slab and coverage, and the slab's size wasn't varied for this case."], "doubts": ["Some of these results are doubtful; see the notes after them."], "reacting_bonds": {"site_and_mechanism": "at an OH₂ bonded to one Hf, with that group's own hydrogen", "bonds_to_form": ["H139–N159", "Si145–O133"], "bonds_to_break": ["O133–H139"], "bonds_free_to_break_or_stay": ["Si145–N159"]}, "outcome": "One saddle was found on the path.", "values": [{"quantity": "barrier", "definition": "The energy of the saddle less that of the adsorbed complex. The path itself starts 0.07 eV above the latter, and no barrier between those two was calculated.", "eV": {"r²SCAN+rVV10": 0.55, "HSE06-D3(BJ)": 0.64, "rev-vdW-DF2": 0.53, "RPBE": 0.61}}, {"quantity": "saddle's energy from the gas", "definition": "The energy of the saddle less that of the reactants apart. It's negative where the saddle lies below the gas's level.", "eV": {"r²SCAN+rVV10": -0.27, "HSE06-D3(BJ)": -0.29, "rev-vdW-DF2": -0.17, "RPBE": 1.1}, "agreement": "The slab's 3 methods with dispersion agree on the sign, and span 0.12 eV, or 44% of r²SCAN+rVV10's value. RPBE, without dispersion, has the opposite sign to r²SCAN+rVV10."}, {"quantity": "reverse barrier", "definition": "The energy of the saddle less that of the path's end.", "eV": {"r²SCAN+rVV10": 0.14, "HSE06-D3(BJ)": 0.13, "rev-vdW-DF2": 0.06, "RPBE": -0.2}}, {"quantity": "largest rise", "definition": "Each method's own largest rise from one state to a later one, between the reactants and the products, among the states that it calculated. In r²SCAN+rVV10 it's from the adsorbed complex to the saddle.", "eV": {"r²SCAN+rVV10": 0.55, "HSE06-D3(BJ)": 0.64, "rev-vdW-DF2": 0.53, "RPBE": 1.3}}, {"quantity": "adsorption energy", "definition": "The energy of the adsorbed complex less that of the reactants apart. It's negative where the gas binds, before it reacts. Only places near the reacting sites were searched.", "eV": {"r²SCAN+rVV10": -0.82, "HSE06-D3(BJ)": -0.92, "rev-vdW-DF2": -0.7, "RPBE": 0.49}, "agreement": "The slab's 3 methods with dispersion agree on the sign, and span 0.22 eV, or 27% of r²SCAN+rVV10's value. RPBE, without dispersion, has the opposite sign to r²SCAN+rVV10."}, {"quantity": "reaction energy", "definition": "The energy of the products apart less that of the reactants apart. It's negative where the step releases energy. The surface after was relaxed from this path's end, and may not be in its lowest form.", "eV": {"r²SCAN+rVV10": -0.65, "HSE06-D3(BJ)": -0.76, "rev-vdW-DF2": -0.55, "RPBE": -0.19}, "agreement": "The slab's 3 methods with dispersion agree on the sign, and span 0.21 eV, or 32% of r²SCAN+rVV10's value. RPBE, without dispersion, has the same sign as r²SCAN+rVV10."}, {"quantity": "reaction energy to the lowest product found", "definition": "The same equation's energy, to the lowest product of a separate search over sites and conformers, which a learned potential proposed and DFT relaxed. No path to that product was calculated. This case's series take this value. Its route or site, before it relaxed: at an OH bonded to one Hf, with that group's own hydrogen. In it O130 is bonded to Si145 and Hf103; Si145 is bonded to O130, C154, C146 and C150.", "eV": {"r²SCAN+rVV10": -0.92, "HSE06-D3(BJ)": -1.02, "rev-vdW-DF2": -0.76, "RPBE": -0.23}, "agreement": "The slab's 3 methods with dispersion agree on the sign, and span 0.26 eV, or 28% of r²SCAN+rVV10's value. RPBE, without dispersion, has the same sign as r²SCAN+rVV10."}, {"quantity": "reaction energy before anything leaves", "definition": "The energy of the path's end less that of the reactants apart.", "eV": {"r²SCAN+rVV10": -0.41, "HSE06-D3(BJ)": -0.42, "rev-vdW-DF2": -0.23, "RPBE": 1.3}, "agreement": "The slab's 3 methods with dispersion agree on the sign, and span 0.19 eV, or 46% of r²SCAN+rVV10's value. RPBE, without dispersion, has the opposite sign to r²SCAN+rVV10."}, {"quantity": "desorption energy of what leaves", "definition": "The energy of the products apart less that of the path's end. It includes the surface's relaxation afterwards, and no barrier to it was searched for.", "eV": {"r²SCAN+rVV10": -0.24, "HSE06-D3(BJ)": -0.35, "rev-vdW-DF2": -0.32, "RPBE": -1.49}, "agreement": "The slab's 3 methods with dispersion agree on the sign, and span 0.11 eV, or 46% of r²SCAN+rVV10's value. RPBE, without dispersion, has the same sign as r²SCAN+rVV10."}], "notes": ["No rate is given, since the barrier or the vibrations that were calculated don't support one.", "HSE06-D3(BJ)'s exact exchange is on VASP's coarser grid (PRECFOCK = Fast). "], "states": {"about": "All of these are r²SCAN+rVV10's, unless a key names another method. An atom's number is its place in the cell, and a bonded neighbour is any atom within about 1.3 times the sum of the covalent radii, which at a saddle can be a mere contact. Energies count from the surface before the step, with any arriving gas far away. An imaginary wavenumber is from DFT's curvature along a direction that the optimiser's model gave, so its size is roughly a lower limit. Stiff vibrations are the harmonic ones above 1300 cm⁻¹, of the atoms around the reacting bonds alone. A slab's gap and edges are those of the whole thin slab at its k-points, surface states and underside included, so they aren't the material's own. Where a molecule has no bound empty level, its LUMO is a state of its box. The dipole is the whole cell's, and is positive where its positive end is on top. Bader's charges are from VASP's smooth valence density, in basins that critic2 found, and in tests lay up to 0.23 e from those of our DFT code (about 6% of Si's, and 10% of H's). ", "in_order": [{"state": "the surface before the step", "is": "a minimum", "lengths_Å": {"O133–H139": 0.97}, "stiff_vibrations_per_cm": [1654, 2876, 3714], "bonded_neighbours_Å": {"O133": "H139 0.97, H136 1.01, Hf114 2.28", "H139": "O133 0.97"}, "bader_charges_e": {"O133": -1.34, "H139": 0.67}, "gap_eV": {"r²SCAN+rVV10": 4.82, "HSE06-D3(BJ)": 5.84}, "band_edges_from_the_vacuum_eV": {"r²SCAN+rVV10": {"highest_filled": -6.56, "lowest_empty": -1.74}, "HSE06-D3(BJ)": {"highest_filled": -7.3, "lowest_empty": -1.46}}, "dipole_e_Å": 0.0}, {"state": "the arriving gas", "is": "a molecule of SiC₅H₁₅N", "lengths_Å": {"Si145–N159": 1.73}, "bonded_neighbours_Å": {"Si145": "N159 1.73, C146 1.87, C150 1.87, C154 1.88", "N159": "C158 1.45, C160 1.45, Si145 1.73"}, "bader_charges_e": {"Si145": 2.87, "N159": -1.52}, "homo_lumo_gap_eV": {"r²SCAN+rVV10": 4.74, "HSE06-D3(BJ)": 5.12}}, {"state": "the adsorbed complex", "is": "a minimum off the path, the lowest that was found with the gas whole, which may lie at another site", "energy_eV": -0.82, "lengths_Å": {"Si145–N159": 1.76, "N159–H129": 1.71, "H153–Hf117": 2.73}, "stiff_vibrations_per_cm": [1637, 2769, 3690], "bonded_neighbours_Å": {"Hf117": "O93 1.99, O111 2.06, O126 2.12, O96 2.13, O120 2.16, O123 2.19", "H129": "O126 1.01", "Si145": "N159 1.76, C146 1.86, C154 1.87, C150 1.87", "H153": "C150 1.10", "N159": "C158 1.46, C160 1.46, Si145 1.76"}, "bader_charges_e": {"Hf117": 2.66, "H129": 0.66, "Si145": 2.85, "H153": -0.03, "N159": -1.51, "sum over the atoms from the gas": 0.07}, "gap_eV": {"r²SCAN+rVV10": 4.27, "HSE06-D3(BJ)": 5.17}, "dipole_e_Å": 0.41}, {"state": "the path's start", "is": "a minimum", "energy_eV": -0.75, "lengths_Å": {"H139–N159": 1.72, "Si145–O133": 3.35, "O133–H139": 1.01, "Si145–N159": 1.77}}, {"state": "the saddle", "is": "a saddle", "energy_eV": -0.27, "lengths_Å": {"H139–N159": 1.03, "Si145–O133": 2.4, "O133–H139": 1.91, "Si145–N159": 1.9}, "angles_deg": {"O133–H139–N159": 115, "Si145–N159–H139": 103, "H139–O133–Si145": 65, "N159–Si145–O133": 71}, "stiff_vibrations_per_cm": [1462, 3228, 3494], "bonded_neighbours_Å": {"O133": "H136 0.98, Hf114 2.10", "H139": "N159 1.03", "Si145": "C146 1.86, C150 1.87, C154 1.90, N159 1.90", "N159": "H139 1.03, C158 1.48, C160 1.49, Si145 1.90"}, "bader_charges_e": {"O133": -1.36, "H139": 0.55, "Si145": 2.82, "N159": -1.39}, "gap_eV": {"r²SCAN+rVV10": 4.68, "HSE06-D3(BJ)": 5.65}, "dipole_e_Å": 0.54}, {"state": "the path's end", "is": "a minimum", "energy_eV": -0.41, "lengths_Å": {"H139–N159": 1.03, "Si145–O133": 1.88, "O133–H139": 2.18, "Si145–N159": 1.99}, "stiff_vibrations_per_cm": [1477, 3307, 3359], "bonded_neighbours_Å": {"O133": "H136 0.99, Si145 1.88, Hf114 2.19", "H139": "N159 1.03", "Si145": "O133 1.88, C146 1.89, C150 1.89, C154 1.93, N159 1.99", "N159": "H139 1.03, C158 1.48, C160 1.48, Si145 1.99"}, "bader_charges_e": {"O133": -1.46, "H139": 0.52, "Si145": 2.89, "N159": -1.33}, "gap_eV": {"r²SCAN+rVV10": 4.37, "HSE06-D3(BJ)": 5.26}, "dipole_e_Å": 0.2}, {"state": "the surface after the step", "is": "a minimum", "lengths_Å": {"Si145–O133": 1.67}, "stiff_vibrations_per_cm": [1408, 2535], "bonded_neighbours_Å": {"O133": "H136 1.03, Si145 1.67, Hf114 2.26", "Si145": "O133 1.67, C146 1.86, C154 1.86, C150 1.86"}, "bader_charges_e": {"O133": -1.51, "Si145": 2.9}, "gap_eV": {"r²SCAN+rVV10": 4.78, "HSE06-D3(BJ)": 5.8}, "band_edges_from_the_vacuum_eV": {"r²SCAN+rVV10": {"highest_filled": -6.3, "lowest_empty": -1.52}, "HSE06-D3(BJ)": {"highest_filled": -7.02, "lowest_empty": -1.22}}, "dipole_e_Å": 0.18}, {"state": "the leaving gas", "is": "a molecule of C₂H₇N", "lengths_Å": {"H139–N159": 1.01}, "stiff_vibrations_per_cm": [1474, 3487], "bonded_neighbours_Å": {"H139": "N159 1.01", "N159": "H139 1.01, C160 1.45, C158 1.45"}, "bader_charges_e": {"H139": 0.39, "N159": -1.14}, "homo_lumo_gap_eV": {"r²SCAN+rVV10": 5.13, "HSE06-D3(BJ)": 5.61}}]}, "structures": {"about": "Positions in Å of the reacting groups and the atoms that hold them, with the vacuum along +z. The slab is periodic in its plane, so two bonded atoms may be printed a cell apart. The minima and saddles are r²SCAN+rVV10's.", "the path's start": "Hf114 4.47 3.23 15.00; O133 5.07 3.04 17.13; H136 5.93 2.54 17.18; H139 5.11 3.80 17.80; Si145 4.36 3.70 20.34; C146 2.68 3.35 19.61; H147 2.78 2.87 18.63; H148 2.13 2.67 20.27; H149 2.07 4.25 19.49; C150 5.34 2.13 20.52; H151 4.74 1.39 21.07; H152 6.27 2.27 21.06; H153 5.57 1.69 19.54; C154 4.18 4.54 22.01; H155 5.15 4.80 22.43; H156 3.68 3.87 22.72; H157 3.59 5.45 21.94; C158 4.67 6.10 19.07; N159 5.23 4.76 19.22; C160 6.69 4.83 19.33; H161 3.57 6.07 19.03; H162 5.04 6.56 18.15; H163 4.95 6.77 19.91; H164 7.11 3.82 19.36; H165 7.01 5.37 20.23; H166 7.09 5.35 18.45", "the saddle": "Hf114 4.48 3.23 15.10; O133 5.01 3.08 17.12; H136 5.81 2.52 17.14; H139 5.41 4.88 17.63; Si145 4.64 3.57 19.44; C146 2.85 3.32 18.97; H147 2.72 2.83 18.00; H148 2.44 2.66 19.75; H149 2.26 4.23 19.01; C150 5.70 2.08 19.75; H151 5.06 1.36 20.28; H152 6.52 2.33 20.44; H153 6.12 1.58 18.87; C154 4.49 4.30 21.19; H155 5.44 4.64 21.61; H156 4.12 3.51 21.84; H157 3.78 5.13 21.27; C158 5.10 6.39 19.01; N159 5.56 5.03 18.64; C160 7.03 4.88 18.85; H161 4.03 6.48 18.84; H162 5.63 7.13 18.40; H163 5.31 6.57 20.07; H164 7.34 3.95 18.39; H165 7.23 4.86 19.92; H166 7.55 5.71 18.37", "the path's end": "Hf114 4.48 3.23 15.05; O133 5.04 3.02 17.16; H136 5.85 2.45 17.16; H139 5.62 5.10 17.46; Si145 4.51 3.45 18.91; C146 2.71 3.47 18.31; H147 2.42 2.41 18.21; H148 2.01 3.97 18.98; H149 2.63 3.90 17.31; C150 5.29 1.82 19.48; H151 5.08 1.60 20.53; H152 6.37 1.83 19.35; H153 4.92 0.99 18.86; C154 4.17 4.14 20.69; H155 5.07 4.26 21.31; H156 3.55 3.39 21.18; H157 3.61 5.08 20.73; C158 5.25 6.35 19.01; N159 5.63 5.03 18.48; C160 7.04 4.72 18.82; H161 4.21 6.56 18.77; H162 5.89 7.12 18.56; H163 5.38 6.37 20.09; H164 7.35 3.83 18.28; H165 7.12 4.55 19.90; H166 7.69 5.55 18.53"}, "notes_on_the_results": {"doubts": ["The products apart lie below the path's end, so the surface or the molecule has rearranged, and the desorption energy is no plain binding energy.", "Another proposed path, which might be lower, came to nothing in DFT. The path has a hump, at which no saddle was found.", "At the path's end what is to leave is still bonded to an overfull atom (Si145–N159). No sound way on from there was found, so a higher saddle may follow."]}, "run_times": ["search for the step's paths with the learned potential PET-MAD and D3(BJ) (166 atoms): 7,847 s on 16 vCPUs (AMD EPYC).", "first guesses at the step's saddles with the learned potential PET-MAD and D3(BJ) (166 atoms): 585 s on 16 vCPUs (AMD EPYC).", "searches for saddles and their ends with a learned potential, and not DFT, 3 runs (166 atoms): 48 to 227 s each on one shared H100.", "turning groups about their bonds, with no energies: 6 s on 4 vCPUs (AMD EPYC).", "relaxations with a learned potential, and not DFT, 2 runs (156 to 166 atoms): 30 to 38 s each on one shared H100.", "checks of the proposed structures with the learned potential PET-MAD and D3(BJ), 2 runs (166 atoms): 92 to 343 s each on 8 vCPUs (AMD EPYC, Intel Xeon).", "r²SCAN+rVV10 relaxation in VASP, with the learned potential PET-MAD choosing the steps, 10 runs (144 to 166 atoms): 506 to 1,440 s each on 32 vCPUs (AMD EPYC, Intel Xeon).", "r²SCAN+rVV10 single point in VASP, after a rough start in RPBE, 13 runs (144 to 166 atoms): 390 to 702 s each on 32 vCPUs (AMD EPYC, Intel Xeon).", "r²SCAN+rVV10 relaxation of a molecule in VASP, with the learned potential PET-MAD choosing the steps, 3 runs (10 to 22 atoms): 366 to 1,838 s each on 8 vCPUs (AMD EPYC).", "r²SCAN+rVV10 single point of a molecule in VASP, after a rough start in RPBE, 3 runs (10 to 22 atoms): 102 to 244 s each on 8 vCPUs (AMD EPYC, Intel Xeon).", "r²SCAN+rVV10 search for saddles and their ends in VASP, with the learned potential PET-MAD choosing the steps, 2 runs (166 atoms): 10,239 to 26,338 s each on 32 vCPUs (AMD EPYC).", "search for the lowest product with the learned potential PET-MAD and D3(BJ) (166 atoms): 690 s on 16 vCPUs (Intel Xeon).", "rev-vdW-DF2 single point in VASP, after a rough start in RPBE, 6 runs (144 to 166 atoms): 400 to 996 s each on 16 vCPUs (AMD EPYC, Intel Xeon).", "RPBE single point in VASP, after a rough start in RPBE, 6 runs (144 to 166 atoms): 334 to 848 s each on 16 vCPUs (AMD EPYC, Intel Xeon).", "HSE06-D3(BJ) single point in VASP, after a rough start in RPBE, 6 runs (144 to 166 atoms): 1,379 to 5,830 s each on 32 vCPUs (AMD EPYC, Intel Xeon).", "rev-vdW-DF2 single point of a molecule in VASP, after a rough start in RPBE, 2 runs (10 to 22 atoms): 66 to 774 s each on 8 vCPUs (AMD EPYC).", "RPBE single point of a molecule in VASP, after a rough start in RPBE, 2 runs (10 to 22 atoms): 33 to 470 s each on 8 vCPUs (AMD EPYC).", "HSE06-D3(BJ) single point of a molecule in VASP, after a rough start in RPBE, 2 runs (10 to 22 atoms): 47 to 211 s each on 8 vCPUs (AMD EPYC).", "r²SCAN+rVV10 force constants by finite differences in VASP, 5 runs (144 to 166 atoms): 3,890 to 12,972 s each on 32 vCPUs (AMD EPYC, Intel Xeon).", "r²SCAN+rVV10 force constants by finite differences in VASP, 2 runs (10 to 22 atoms): 1,326 to 4,132 s each on 8 vCPUs (AMD EPYC)."]}